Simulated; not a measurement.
{"formula": "Sn2VCl6", "space_group": "P2_1/c", "property": "relaxed structure and formation energy", "method": {"name": "r²SCAN+U+rVV10 (U = 1 eV on V)", "program": "dft", "known_error": "On oxides and halides with a U in our tests, it missed measured formation enthalpies by 0.03 eV per atom and volumes by 2% on average. Its competing phases and elements may have used any of our builds. Put on one zero, their energies agreed within 0.13 meV per atom in nine of ten, but about one magnetic run in fifty ended in another state."}, "notes": ["A learned potential took the relaxation's first steps, and DFT finished it. No distortion of lower symmetry was looked for, except any that an order of spins or orbitals brings, so the crystal may be unstable against one.", "The values with spin–orbit coupling rest on a further run, with no atom moved and the spins started along c. All the others leave it out.", "The hull is built from a list of measured and predicted phases of these elements, in the same method. Most of those were relaxed by a learned potential and then loosely by DFT, which in a few left the potential's cell as it was.", "The energies of the metals with a U, and of O₂, F₂ and Cl₂, each have a shift that is fitted to measured formation enthalpies.", "A label such as Cl1 counts that element's sites, in the structure's order.", "The formation energy is relative to grey Sn, V's fitted energy and Cl₂'s fitted energy.", "Our list of phases has no other structure of this formula, so none was compared.", "In our tests on five chlorides and bromides, the gap in r²SCAN with a U was up to 1.5 eV too narrow.", "r²SCAN+U+rVV10 can choose the wrong magnetic order, or give one to a crystal that really has none."], "caution": "Some of these results are doubtful; see the notes after them.", "values": {"formation_energy_eV_per_atom": -1.302, "energy_above_hull_meV_per_atom": 1, "band_gap_eV": 2.21, "gap_is_direct": false, "least_direct_gap_eV": 2.25, "density_g_per_cm3": 3.54, "volume_Å3_per_atom": 26.13, "magnetic_order": "antiferromagnetic", "kind_of_order_is_decided_in_this_method": false, "net_moment_μB_per_formula_unit": 0.0, "formation_energy_with_spin_orbit_eV_per_atom": -1.296, "band_gap_with_spin_orbit_eV": 2.16, "dimensions_of_bonding": 3, "is_polar": false, "nearest_neighbours_Å": {"V–Cl": 2.48, "Sn–Cl": 2.6}, "neighbours": {"Sn": "6 Cl (3 at 2.60 to 2.67 and 3 at 3.09 to 3.30 Å) [1 more Cl at 3.56 Å]", "V": "6 Cl (2 at 2.48 and 4 at 2.49 Å) [VCl₆ octahedron]", "Cl1": "1 V at 2.48 Å and 2 Sn at 2.62 and 3.27 Å", "Cl2": "1 V at 2.49 Å and 1 Sn at 2.60 Å (V–Cl–Sn 98°)", "Cl3": "1 V at 2.49 Å and 3 Sn (1 at 2.67, 1 at 3.09 and 1 at 3.30 Å)"}, "shortest_distances_of_other_pairs_Å": {"Sn–V": 3.82}, "lowest_mixture_of_other_formulas": [{"formula": "SnCl2", "space_group": "Pnma", "share_of_atoms": 0.667, "formation_energy_eV_per_atom": -1.144, "structure_is_from": "the Materials Project"}, {"formula": "VCl2", "space_group": "P-3m1", "share_of_atoms": 0.333, "formation_energy_eV_per_atom": -1.623, "structure_is_from": "the Materials Project"}], "energy_above_that_mixture_meV_per_atom": 1}, "structure": {"cell": {"a": 6.566, "b": 7.733, "c": 11.263, "beta": 124.68}, "sites": [["Sn", "4e", 0.3217, 0.1486, 0.789], ["V", "2a", 0, 0, 0], ["Cl", "4e", 0.171, 0.0308, 0.2597], ["Cl", "4e", 0.2335, 0.7237, 0.0577], ["Cl", "4e", 0.3556, 0.1673, 0.0368]], "relaxed_in": "r²SCAN+U+rVV10 (U = 1 eV on V)", "before_relaxation": {"source": "a calculated one from the Alexandria database", "space_group": "P2_1/c", "cell": {"a": 6.738, "b": 7.997, "c": 11.596, "beta": 125.3}, "sites": [["Sn", "4e", 0.3175, 0.1465, 0.7917], ["V", "2a", 0, 0, 0], ["Cl", "4e", 0.1685, 0.0387, 0.2523], ["Cl", "4e", 0.2374, 0.7379, 0.06], ["Cl", "4e", 0.3434, 0.1611, 0.0324]]}}, "notes_on_the_results": {"notes": ["The lowest orders that were compared lie within 1 meV per magnetic atom of each other, so in this method the crystal would order only below about 10 K, if at all, unless other pairs of spins couple more strongly.", "Through its 6 Cl, Sn shares edges with 1 Sn and 3 V, and corners with 6 Sn (Sn–Cl–Sn 99 to 156°). Through its 6 Cl, V shares edges with 6 Sn.", "The magnetic order is undecided, since the lowest states are too close to rank with confidence.", "The gap depends on the order: in r²SCAN+U+rVV10 and on the same k-points, another state, with a net moment of 3.0 μB per formula unit, has a gap that is 0.07 eV narrower.", "Occupations of the d shells' natural orbitals, out of 1 for each spin, with U = 1 eV on V: V, majority 0.99 × 2, 0.98, 0.17, 0.16 and minority 0.13 × 2, 0.04, 0.03 × 2.", "The band gap is indirect, from the zone-boundary point k = (0.5, 0.5, 0) to a point near k = (0.28, 0.05, 0.03). The least direct gap lies at a point near k = (0.3, 0.09, 0.03). Here k is in the reciprocal axes of the conventional cell."]}, "run_times": {"relaxation_and_ground_state": ["The learned potential PET-OMat, first guess at the structure, which DFT may not use (18 atoms): 11 s on 4 vCPUs (AMD EPYC).", "r²SCAN+U+rVV10 single point, 11 runs (spin-polarised): from 6 s (18 atoms, 24 k-points, light settings) to 26 s (18 atoms, 80 k-points) on 16 vCPUs (Intel Xeon), summing to 2.1 min.", "r²SCAN+U+rVV10 single point (18 atoms, 24 k-points, light settings): 19 s on 4 vCPUs (Intel Xeon).", "r²SCAN+U+rVV10 relaxation (18 atoms, 24 k-points, spin-polarised, 7 steps): 19 s on 16 vCPUs (AMD EPYC).", "r²SCAN+U+rVV10 single point with band energies, 4 runs (18 atoms, spin-polarised): from 12 s (12 k-points, bands at 17 k-points) to 70 s (80 k-points, bands at 109 k-points) on 16 vCPUs, summing to 2.5 min.", "r²SCAN+U+rVV10+SOC single point with band energies (18 atoms, 12 k-points, bands at 17 k-points): 35 s on 16 vCPUs (Intel Xeon).", "Together these used 91 vCPU-minutes."]}}